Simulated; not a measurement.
{"film": "amorphous In–Zn oxide (In:Zn = 1:3)", "defect": "one added H", "method": "Plane-wave PAW DFT in VASP 6.6.1, with the potentials In_d, Ga_d_GW, Zn, O and H, at 450 eV, in a periodic amorphous cell of about 72 metal atoms, made self-consistent at the one k-point (¼, ¼, ¼). Each run begins with a rough one in PBEsol, which in a charged cell gives a BRMIX warning, as it starts from neutral atoms. Every run is a single point at a structure that r²SCAN relaxed in our DFT code, in a cell that a learned potential had quenched. A defect's structure is a minimum from a search about one site. It needn't be the lowest there, nor its charge the stable one. The cell has one defect for about 100 O, and a uniform background cancels any charge. Its O are matched to the perfect film's by the least movement, which also names any vacant site, and a distance from the defect is from the nearest of that site and its H. r²SCAN and LAK are meta-GGAs, and HSE06 is a screened hybrid. A shift is a core electron's binding energy, as XPS sees it, less its element's mean in the perfect cell. An initial-state shift has no hole, and is that of the depth of r²SCAN's 1s level, for the metals too. A shift with the hole comes from the cost in total energy of taking an electron from one atom's O 1s, In 3d, Ga 2p or Zn 2p shell and out of the cell, while the valence electrons relax, without spin, and the atoms and the other core electrons are held. That cost less the 1s level's depth is set against its mean over eight O, or two atoms of that metal, drawn at random from the perfect cell, and the difference is added to the initial-state shift. A defect's cell is aligned with the perfect one on the levels of the half of the atoms that lie furthest from the defect. The atoms described are any hydroxyl's O, the nearest metal to any H on metal and, where electrons are trapped, the nearby metal or pair of metals whose spheres gain most s electrons in r²SCAN. Beside an H, those must also match the metals that hold the electrons in our DFT code. If that leaves no O or no metal, the most changed one is added, which is that within 4 Å whose 1s level the defect moves most, up or down. In, Ga and Zn count as bonded to O within 2.65, 2.35 and 2.5 Å, and to H within 2.45, 2.2 and 2.25, and H to O within 1.3.", "film's_making": "The film is modelled by 7 cubic, periodic and stoichiometric cells of 153 atoms, with no surface and no hydrogen of their own. A learned potential cooled each from a melt, at 30 K/ps from 1,900 to 700 K, at no pressure. Most compositions were cooled more slowly, but those like this one then tend to crystallise. 3 more of this film's cells were dropped for beginning to crystallise. r²SCAN relaxed the cells to zero pressure, though a cube keeps a shear stress of about 1 GPa, and aged them: it put a vacancy (neutral, and +2) or a proton at each O, or a hydride beside each metal atom, relaxed, undid that and relaxed again, and kept any form that was over 0.04 eV lower with no O–O or metal–metal bond. A wider search can still find lower ones. A sputtered or ALD film isn't made so, and its structure may differ.", "known_errors": "An initial-state shift can have the wrong sign beside a defect: in our first 450 or so defects, r²SCAN's hole added 0.4 to 1.0 eV at a hydroxyl, and took 0.3 to 1.0 eV from a metal with trapped electrons, 0.2 ± 0.1 from a hydride's metal and 0.1 ± 0.2 from an O beside a vacancy. Beside a charged defect that was alone, with no free carriers, the shifts would be roughly 0.2 eV higher for each positive charge and lower for each negative one, which can be 100% of them, and that isn't added. The few drawn atoms leave the zero of the shifts with a hole unsure by about 0.04 eV, or 8% of a shift of 0.5 eV. In five defects' cells, a cutoff of 600 eV or four k-points moved r²SCAN's shifts by at most 0.01 eV, or 2% of their mean size. Between gases, such shifts were within about 5% of those of PySCF with all electrons, though each metal had only two or three gases. No larger cell was tried, and no second code has repeated a film.", "lab_check": "Against hydroxyls' measured O 1s shifts in eight crystalline hydroxides and oxyhydroxides, r²SCAN's were 14% (0.16 eV) off on average, mostly too small, which passes our bar of 25%. LAK's and HSE06's were 12% off. In amorphous InGaZnO₄, ZnGa₂O₄ and ZnAl₂O₄, seven separations of O 1s from a metal's line, less the same in that metal's own oxide, were 92% (0.23 eV) off in r²SCAN, which misses that bar, though the sources themselves scatter by 0.1 to 0.3 eV. The shifts of metal–metal bonds in GaSe and InSe had the right sign and were 33% too small, but are too few for a test. No shift at a vacancy or a hydride was checked.", "series": "XPS shifts: added H atoms in amorphous In–Zn oxide (In:Zn = 1:3)", "cell": {"name": "cell 6, site 146", "atoms_with_no_defect": "In18 Zn54 O81", "side_Å": 12.46, "film's_density_g/cm³": 6.03}, "charge": "+1", "hydrogen_is": "a hydroxyl", "atoms_within_4_Å_of_the_defect_or_described_below,_by_their_numbers_in_this_cell,_xyz_in_Å": "H 153: 0.00 0.00 0.00; O 150: 0.17 -0.83 0.48; O 127: -0.60 1.43 -1.20; Zn 25: 1.04 -1.73 -1.17; Zn 67: -1.19 2.08 0.58; Zn 21: -1.63 -0.21 -1.87; Zn 37: -1.64 -1.37 1.32; In 7: 0.86 -0.14 2.43; O 83: 2.10 -0.20 -1.66; O 146: 0.20 1.84 1.95; Zn 27: 1.14 1.45 -2.06; O 122: -2.61 -0.95 -0.32; O 79: -0.45 -1.60 -2.49; O 119: 2.89 0.29 1.63; O 108: -1.31 -0.63 3.03; Zn 30: 3.36 0.34 -0.28; Zn 70: -3.70 0.56 0.03; O 82: -2.93 2.32 -0.35; O 149: 1.91 -3.37 -0.58; O 89: 1.84 -2.06 2.81", "atoms": [{"line": "O 1s of atom 150", "is": "a hydroxyl's O", "neighbours_(and_how_many_O_each_metal_has)": "Zn at 2.06 Å (4 O), Zn at 2.07 Å (4 O), In at 2.18 Å (6 O); H at 0.979 Å", "from_the_defect_Å": 0.98, "in_the_perfect_film": "Zn at 1.91 Å (4 O), Zn at 1.91 Å (4 O), In at 2.05 Å (6 O)", "moved_from_there_Å": 0.3, "initial-state_shift_in_r²SCAN_eV": 1.17, "of_which_the_change_from_the_perfect_film_eV": 1.91, "shift_with_the_hole_eV": {"r²SCAN": 1.96, "LAK": 2.12, "HSE06": 2.0}}, {"line": "Zn 2p of atom 37", "is": "the most changed metal within 4 Å", "neighbours": "O at 1.89, 1.93, 1.96 and 2.06 Å; nearest metal Zn at 2.68 Å", "from_the_defect_Å": 2.51, "in_the_perfect_film": "O at 1.91, 1.92, 1.97 and 1.99 Å; nearest metal Zn at 2.67 Å", "moved_from_there_Å": 0.1, "initial-state_shift_in_r²SCAN_eV": 0.31, "of_which_the_change_from_the_perfect_film_eV": 0.61, "shift_with_the_hole_eV": {"r²SCAN": 0.3, "LAK": 0.28, "HSE06": 0.34}}], "other_atoms_within_4_Å": {"columns": "the atom (and its neighbours), its distance from the defect in Å, its initial-state shift in r²SCAN, and the change in that from the perfect film, in eV", "rows": ["O 127 (InZn3) 1.96 0.20 0.20", "Zn 25 (4 O) 2.33 0.21 0.59", "Zn 67 (4 O) 2.46 0.65 0.12", "Zn 21 (4 O) 2.49 0.04 0.21", "In 7 (6 O) 2.58 0.00 0.38", "O 83 (Zn4) 2.69 -0.15 0.10", "O 146 (InZn3) 2.69 0.32 0.10", "Zn 27 (4 O) 2.77 -0.42 0.11", "O 122 (Zn4) 2.80 0.38 0.18", "O 79 (Zn4) 2.99 0.30 0.19", "O 119 (In2Zn2) 3.33 0.63 0.10", "O 108 (InZn3) 3.36 0.13 0.34", "Zn 30 (4 O) 3.39 0.00 0.06", "Zn 70 (4 O) 3.74 -0.13 0.07", "O 82 (In2Zn2) 3.76 -0.52 0.09", "O 149 (InZn3) 3.92 0.41 0.18", "O 89 (In3Zn) 3.94 -0.17 0.20"]}, "initial-state_shifts_in_r²SCAN_of_the_cell's_80_O_other_than_a_hydroxyl's": {"mean_change_from_the_perfect_film_of_the_10_within_4_Å_eV": 0.17, "greatest_eV": {"here": 0.8, "at_the_same_sites_in_the_perfect_film": 0.81}, "number_over_+0.8_eV": {"here": 1, "at_the_same_sites_in_the_perfect_film": 1}}, "rough_addition_to_the_shifts_beside_the_defect_if_it_were_alone,_with_no_background_or_free_carriers,_as_a_point_charge_in_the_film's_calculated_static_permittivity_eV": 0.2, "mean_seconds_for_one_hole_on_16_vCPUs,_with_the_last_two_starting_from_r²SCAN's_orbitals": {"the start in PBEsol": 188, "r²SCAN": 430, "LAK": 614, "HSE06": 1892}, "run_times": ["r²SCAN ground state, with core levels and field gradients, in VASP, 2 runs (153 to 154 atoms): 509 to 536 s each on 16 vCPUs (Intel Xeon).", "single points with a core hole in r²SCAN, then LAK, then HSE06, in VASP, 2 runs (154 atoms): 3,031 to 3,224 s each on 16 vCPUs (AMD EPYC, Intel Xeon).", "LAK ground state, with core levels and field gradients, in VASP (154 atoms): 1,242 s on 16 vCPUs (Intel Xeon).", "HSE06 ground state, with core levels and field gradients, in VASP (154 atoms): 2,868 s on 16 vCPUs (AMD EPYC)."]}